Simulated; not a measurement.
{"material": "amorphous Sn₀.₉Ti₀.₁O₂ on Si", "family": "amorphous insulators on silicon, germanium and other cubic channels", "design": {"channel": "Si", "host": "Sn", "guest": "Ti", "share": 0.1, "nitrogen": 0}, "what": "one cell of amorphous Sn₀.₉Ti₀.₁O₂", "formula": "Sn33Ti4O74", "method": "Quenched from the melt with the learned potential PET-MAD, which also gave the vibrations, and relaxed with its cell in r²SCAN (our DFT code). The gap with vibrations is from one snapshot, so its difference from the gap at rest is noisy. A gap is at Γ. It passes over one filled level for every 20 anions, and up to as many empty ones that are spread over fewer than ten atoms. The optical permittivity is from r²SCAN in VASP.", "check_against_measurements": {"summary": "This method failed its check, against internal photoemission from one group on 12 channels and photoemission from seven groups on silicon. Between channels, a change in the insulator's conduction edge over the channel's valence edge was 0.68 eV off (root mean square), where 0.5 was allowed and predicting no change gives 0.70. A change of insulator was 0.69 eV off for electrons, against 0.64, and 0.87 for holes, against 0.92. Without silica, both were about twice as far off as predicting no change. Against internal photoemission, the conduction edges of insulators other than silica lay 0.5 eV too low on silicon, on average, and 0.5 eV too high on germanium. Barriers for holes were 0.7 eV too high on average, and Al₂O₃'s and HfO₂'s on silicon 0.9 to 2.3 eV too high. Nine of the alloy channels weren't compared, SiGe among them. The channel's gap, which the barrier for electrons subtracts, is unchecked, as are the density, the permittivity and the bonds.", "properties": {}}, "caveats": ["By our own rule, a cell is partly crystallised if its cations' strongest Bragg peak is over half a perfect crystal's. Glassy ones have 0.15 to 0.4 of it, and some lie between.", "The hybrid's gaps of these glasses can miss those of real films by about 2 eV either way. Silica's is 9.9 eV against a measured 8.9 (Afanas'ev and Stesmans, 2000)."], "quench_ps": 14.4, "partly_crystallised": false, "density_g_cm3": 5.944, "optical_permittivity_zz": 4.158, "gap_ev": {"r2scan": 1.693, "hse06": 2.737, "dielectric_dependent_pbe0": 3.382, "dielectric_dependent_pbe0_with_vibrations": 3.018}, "cations": {"Sn": {"anions_around": 5.758, "median_bond_angstrom": 2.065}, "Ti": {"anions_around": 5.75, "median_bond_angstrom": 2.019}}, "largest_force_left_ev_angstrom": 0.025, "structure_from_learned_potential": {"lattice_angstrom": [[11.408, 0.0, 0.0], [0.0, 11.408, 0.0], [0.0, 0.0, 11.408]], "sites_fractional": [["Sn", 0.3429, 0.3417, 0.0557], ["O", 0.1521, 0.8595, 0.8148], ["Ti", 0.5562, 0.7122, 0.0302], ["O", 0.1346, 0.4244, 0.3308], ["O", 0.9634, 0.2621, 0.1777], ["Sn", 0.3365, 0.6108, 0.6417], ["Sn", 0.5733, 0.4826, 0.6078], ["O", 0.2683, 0.1016, 0.2816], ["O", 0.4606, 0.9653, 0.1881], ["O", 0.1592, 0.3172, 0.7001], ["O", 0.381, 0.879, 0.4115], ["Sn", 0.5974, 0.2016, 0.0972], ["Ti", 0.3292, 0.0167, 0.1331], ["O", 0.1062, 0.12, 0.7894], ["O", 0.4423, 0.7711, 0.9436], ["O", 0.7933, 0.7893, 0.6223], ["O", 0.6342, 0.8117, 0.1711], ["O", 0.8607, 0.931, 0.2501], ["O", 0.7351, 0.5534, 0.6067], ["Sn", 0.2255, 0.9592, 0.376], ["O", 0.5646, 0.688, 0.3594], ["O", 0.5278, 0.0569, 0.5583], ["Sn", 0.3135, 0.8452, 0.8594], ["Sn", 0.7642, 0.9058, 0.0916], ["O", 0.4102, 0.9648, 0.7726], ["O", 0.9869, 0.5023, 0.5043], ["O", 0.4423, 0.5471, 0.5024], ["O", 0.2069, 0.5835, 0.7616], ["O", 0.8017, 0.0175, 0.958], ["O", 0.2406, 0.885, 0.2045], ["Sn", 0.0437, 0.8193, 0.9468], ["Sn", 0.2407, 0.7046, 0.173], ["O", 0.8982, 0.3507, 0.6663], ["O", 0.0279, 0.7259, 0.4787], ["O", 0.0433, 0.9809, 0.01], ["Sn", 0.501, 0.4542, 0.8583], ["Sn", 0.6856, 0.1024, 0.8483], ["O", 0.5451, 0.8182, 0.5778], ["Sn", 0.407, 0.9228, 0.5958], ["O", 0.3402, 0.1552, 0.7005], ["O", 0.2144, 0.7398, 0.9997], ["O", 0.7206, 0.614, 0.1182], ["Sn", 0.8774, 0.6434, 0.5444], ["Sn", 0.0735, 0.3982, 0.1768], ["O", 0.8959, 0.7822, 0.0631], ["O", 0.8378, 0.4441, 0.9312], ["Sn", 0.7092, 0.6082, 0.2881], ["Sn", 0.6764, 0.9276, 0.5698], ["Sn", 0.7709, 0.059, 0.3366], ["Ti", 0.1301, 0.271, 0.8797], ["O", 0.6014, 0.3307, 0.5155], ["Sn", 0.079, 0.4693, 0.666], ["O", 0.2068, 0.5344, 0.5504], ["O", 0.7012, 0.0658, 0.1716], ["Sn", 0.8798, 0.1929, 0.5848], ["Sn", 0.1813, 0.1541, 0.6291], ["Sn", 0.1141, 0.579, 0.4046], ["O", 0.8019, 0.2198, 0.4076], ["Sn", 0.5242, 0.8499, 0.3044], ["O", 0.5605, 0.2155, 0.2951], ["O", 0.9266, 0.8797, 0.8208], ["O", 0.1882, 0.5376, 0.1103], ["O", 0.3385, 0.4766, 0.9371], ["O", 0.3018, 0.2285, 0.907], ["O", 0.9797, 0.2259, 0.9365], ["O", 0.0719, 0.6933, 0.2517], ["O", 0.5433, 0.0859, 0.9647], ["O", 0.6759, 0.9501, 0.749], ["O", 0.8109, 0.0325, 0.5176], ["O", 0.361, 0.3942, 0.2348], ["O", 0.4016, 0.1841, 0.1329], ["O", 0.84, 0.1245, 0.7489], ["O", 0.3242, 0.7811, 0.6711], ["Sn", 0.7688, 0.8075, 0.8021], ["O", 0.1702, 0.3116, 0.0548], ["O", 0.3502, 0.2412, 0.481], ["Ti", 0.4066, 0.1111, 0.857], ["O", 0.4874, 0.591, 0.7319], ["O", 0.4232, 0.6791, 0.1724], ["O", 0.0826, 0.425, 0.8676], ["O", 0.8243, 0.7137, 0.3782], ["O", 0.5767, 0.4759, 0.2852], ["O", 0.7227, 0.233, 0.9643], ["O", 0.2744, 0.6413, 0.3405], ["O", 0.0394, 0.1593, 0.5319], ["O", 0.0575, 0.9511, 0.3767], ["O", 0.9302, 0.4844, 0.1252], ["O", 0.5669, 0.5745, 0.9658], ["O", 0.0187, 0.6441, 0.9355], ["Sn", 0.8106, 0.4797, 0.7616], ["Sn", 0.6833, 0.3414, 0.3462], ["O", 0.5099, 0.3369, 0.9995], ["O", 0.249, 0.0052, 0.5475], ["O", 0.7815, 0.641, 0.8516], ["O", 0.4418, 0.3807, 0.6904], ["Sn", 0.9605, 0.0564, 0.8748], ["O", 0.547, 0.1773, 0.7686], ["Sn", 0.8565, 0.3134, 0.0506], ["Sn", 0.3854, 0.2349, 0.3132], ["Sn", 0.1778, 0.5618, 0.933], ["Sn", 0.968, 0.8127, 0.3293], ["O", 0.6499, 0.9402, 0.3887], ["O", 0.3216, 0.9982, 0.9735], ["O", 0.7855, 0.4794, 0.3745], ["O", 0.7182, 0.3153, 0.1702], ["Sn", 0.8614, 0.6055, 0.0144], ["O", 0.6766, 0.8162, 0.9569], ["O", 0.9485, 0.5836, 0.7075], ["Sn", 0.4307, 0.5604, 0.32], ["Sn", 0.4763, 0.2232, 0.6074], ["O", 0.6486, 0.4144, 0.7645]]}, "structure_after_r2scan": {"lattice_angstrom": [[11.503, 0.005, -0.091], [0.005, 11.384, -0.103], [-0.091, -0.103, 11.292]], "sites_fractional": [["Sn", 0.3434, 0.342, 0.0551], ["O", 0.151, 0.8554, 0.8116], ["Ti", 0.5586, 0.7187, 0.0247], ["O", 0.14, 0.4231, 0.3317], ["O", 0.9654, 0.2625, 0.1772], ["Sn", 0.3367, 0.6094, 0.6425], ["Sn", 0.573, 0.4834, 0.6111], ["O", 0.2674, 0.1035, 0.2822], ["O", 0.4566, 0.9665, 0.1858], ["O", 0.1562, 0.315, 0.6996], ["O", 0.3793, 0.8787, 0.4081], ["Sn", 0.5988, 0.2033, 0.0979], ["Ti", 0.3255, 0.0181, 0.1312], ["O", 0.106, 0.1181, 0.7907], ["O", 0.4406, 0.7709, 0.9389], ["O", 0.7923, 0.7857, 0.6188], ["O", 0.6309, 0.8145, 0.1654], ["O", 0.8576, 0.9289, 0.2541], ["O", 0.7343, 0.5522, 0.6081], ["Sn", 0.2247, 0.9615, 0.3731], ["O", 0.5675, 0.6885, 0.3609], ["O", 0.5266, 0.0551, 0.5573], ["Sn", 0.3121, 0.847, 0.8557], ["Sn", 0.7646, 0.9057, 0.0911], ["O", 0.4098, 0.9647, 0.7709], ["O", 0.9895, 0.499, 0.5011], ["O", 0.4434, 0.5468, 0.5027], ["O", 0.2084, 0.5837, 0.7622], ["O", 0.8039, 0.0185, 0.9597], ["O", 0.2376, 0.8873, 0.2016], ["Sn", 0.0458, 0.8198, 0.9456], ["Sn", 0.2393, 0.7065, 0.1761], ["O", 0.8956, 0.3487, 0.6652], ["O", 0.0262, 0.7235, 0.482], ["O", 0.0483, 0.9826, 0.0092], ["Sn", 0.5011, 0.4533, 0.861], ["Sn", 0.686, 0.1013, 0.8486], ["O", 0.5438, 0.815, 0.5803], ["Sn", 0.4075, 0.9208, 0.5926], ["O", 0.3404, 0.1557, 0.6987], ["O", 0.2168, 0.7407, 0.0005], ["O", 0.7277, 0.6197, 0.1181], ["Sn", 0.876, 0.6367, 0.5411], ["Sn", 0.0752, 0.3978, 0.1767], ["O", 0.898, 0.786, 0.0623], ["O", 0.8423, 0.4441, 0.9326], ["Sn", 0.7078, 0.6072, 0.2868], ["Sn", 0.6738, 0.923, 0.5673], ["Sn", 0.7642, 0.0555, 0.3387], ["Ti", 0.1285, 0.2711, 0.8812], ["O", 0.6004, 0.331, 0.5165], ["Sn", 0.0801, 0.4688, 0.6655], ["O", 0.2082, 0.5304, 0.5506], ["O", 0.7003, 0.0655, 0.1711], ["Sn", 0.8784, 0.1893, 0.5858], ["Sn", 0.1787, 0.1503, 0.631], ["Sn", 0.1159, 0.5792, 0.4054], ["O", 0.7977, 0.2178, 0.4103], ["Sn", 0.5175, 0.8446, 0.297], ["O", 0.5594, 0.2177, 0.2915], ["O", 0.9269, 0.8791, 0.8199], ["O", 0.1897, 0.5389, 0.112], ["O", 0.3398, 0.4769, 0.9393], ["O", 0.3011, 0.2299, 0.9054], ["O", 0.9795, 0.2279, 0.9354], ["O", 0.0729, 0.6948, 0.2531], ["O", 0.545, 0.0858, 0.9648], ["O", 0.678, 0.9493, 0.7473], ["O", 0.808, 0.028, 0.5178], ["O", 0.3626, 0.3973, 0.2349], ["O", 0.3962, 0.1845, 0.1316], ["O", 0.839, 0.1243, 0.7499], ["O", 0.3227, 0.7806, 0.6664], ["Sn", 0.7709, 0.8058, 0.7988], ["O", 0.172, 0.31, 0.0561], ["O", 0.3538, 0.2446, 0.4789], ["Ti", 0.4069, 0.1126, 0.8559], ["O", 0.4864, 0.5919, 0.735], ["O", 0.4223, 0.6909, 0.18], ["O", 0.0854, 0.426, 0.8684], ["O", 0.8245, 0.7132, 0.3774], ["O", 0.5766, 0.4763, 0.2817], ["O", 0.7225, 0.2342, 0.965], ["O", 0.2753, 0.6414, 0.3436], ["O", 0.0358, 0.155, 0.5337], ["O", 0.0588, 0.9488, 0.3768], ["O", 0.9333, 0.4881, 0.1315], ["O", 0.5664, 0.5747, 0.9706], ["O", 0.0217, 0.6444, 0.9379], ["Sn", 0.8118, 0.4786, 0.7619], ["Sn", 0.6823, 0.3426, 0.3494], ["O", 0.5097, 0.336, 0.0017], ["O", 0.2487, 0.0047, 0.5467], ["O", 0.7854, 0.6409, 0.8525], ["O", 0.4422, 0.3805, 0.6923], ["Sn", 0.9602, 0.0565, 0.8759], ["O", 0.5471, 0.1774, 0.7696], ["Sn", 0.8561, 0.3145, 0.0525], ["Sn", 0.3853, 0.2369, 0.311], ["Sn", 0.1811, 0.5641, 0.9342], ["Sn", 0.9669, 0.8112, 0.333], ["O", 0.6435, 0.9373, 0.3857], ["O", 0.3206, 0.001, 0.9695], ["O", 0.783, 0.4822, 0.3797], ["O", 0.721, 0.3164, 0.1735], ["Sn", 0.8671, 0.6071, 0.0167], ["O", 0.6768, 0.8178, 0.9519], ["O", 0.9491, 0.5808, 0.7068], ["Sn", 0.4322, 0.5624, 0.3208], ["Sn", 0.4763, 0.2223, 0.6072], ["O", 0.6492, 0.4172, 0.768]]}, "run_times": ["r²SCAN and HSE06 on the channel's crystal in our DFT code (8 atoms): 26 s on 16 vCPUs (Intel Xeon).", "melt, quench and vibrations of the glass with PET-MAD, 6 runs (111 atoms): 895 to 1,900 s each on 4 vCPUs (AMD EPYC, Intel Xeon).", "r²SCAN relaxation of the glass in our DFT code, 6 runs (111 atoms): 127 to 674 s each on 16 vCPUs (AMD EPYC, Intel Xeon).", "levels of the glass in our DFT code, once with HSE06 and twice with dielectric-dependent PBE0, 6 runs (111 atoms): 401 to 671 s each on 16 vCPUs (AMD EPYC, Intel Xeon).", "melt and quench of the insulator on the channel with PET-MAD, 10 runs (224 atoms): 416 to 1,428 s each on 16 vCPUs (AMD EPYC, Intel Xeon).", "r²SCAN relaxation of the stack in our DFT code, 10 runs (224 atoms): 136 to 316 s each on 16 vCPUs (AMD EPYC, Intel Xeon)."]}